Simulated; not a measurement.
{"formula": "Li3NdPm2Te6", "space_group": "C2/m", "property": "relaxed structure and formation energy", "method": {"name": "r²SCAN+rVV10", "program": "our DFT code"}, "notes": ["A learned potential took the relaxation's first steps, and DFT finished it. No distortion of lower symmetry was looked for, except any that an order of spins or orbitals brings, so the crystal may be unstable against one.", "The values with spin–orbit coupling rest on a further run, with no atom moved. All the others leave it out. In our tests on six compounds, our DFT code and VASP differed by 0.01 eV per atom on average in the coupling's effect on the formation energy.", "The hull is built from a list of measured and predicted phases of these elements, in the same method. Most of those were relaxed by a learned potential and then loosely by DFT, which in a few left the potential's cell as it was.", "The density takes Pm's mass number as 145.", "A label such as Li1 counts that element's sites, in the structure's order.", "The formation energy is relative to bcc Li, double hcp Nd, double hcp Pm and trigonal Te.", "Our list of phases has no other structure of this formula, so none was compared.", "Nd and Pm are calculated as trivalent, with their 4f electrons held in the core, so those moments and levels are left out. Their PAW files are pslibrary's, regenerated with an added f projector that was set by agreement with VASP.", "Holding 4f in the core leaves false steps in formation energy from one lanthanide to the next. The energy above the hull mostly cancels these steps. A frozen 4f shell overstates the lanthanides' contraction. In our r²SCAN tests against measured cells, insulators' volumes were typically 2% too large with Pr or Nd and 1 to 2% too small with Dy to Tm, against 0.5% too large with Y, La or Lu.", "Promethium has no stable isotope, so this crystal is radioactive.", "Without spin–orbit coupling, a narrow gap in r²SCAN+rVV10 of a compound of Sb, Te, Hg or Tl can be too wide as well as too narrow.", "With spin–orbit coupling a gap in r²SCAN+rVV10 is usually too narrow, so it needn't be nearer the real one than the gap without.", "Its values with spin–orbit coupling are our DFT code's without it, plus the changes that VASP finds in r²SCAN, since our DFT code can't add it with our PAW files that hold 4f electrons in the core."], "structure": {"cell": {"a": 7.658, "b": 13.263, "c": 7.501, "beta": 109.84}, "sites": [["Li", "2a", 0, 0, 0], ["Li", "4g", 0, 0.3334, 0], ["Nd", "2d", 0, 0.5, 0.5], ["Pm", "4h", 0, 0.1667, 0.5], ["Te", "4i", 0.2519, 0, 0.7613], ["Te", "8j", 0.2457, 0.1675, 0.239]], "relaxed_in": "r²SCAN+rVV10", "before_relaxation": {"source": "a calculated one from the Alexandria database", "space_group": "C2/m", "cell": {"a": 7.698, "b": 13.335, "c": 7.54, "beta": 109.89}, "sites": [["Li", "2a", 0, 0, 0], ["Li", "4g", 0, 0.3332, 0], ["Nd", "2d", 0, 0.5, 0.5], ["Pm", "4h", 0, 0.1666, 0.5], ["Te", "4i", 0.2522, 0, 0.7616], ["Te", "8j", 0.2455, 0.1675, 0.2388]]}}, "values": {"formation_energy_eV_per_atom": -1.529, "energy_above_hull_meV_per_atom": 0, "band_gap_eV": 1.02, "gap_is_direct": false, "least_direct_gap_eV": 1.67, "density_g_per_cm3": 5.66, "volume_Å3_per_atom": 29.86, "magnetic_order_without_4f_moments": "none", "formation_energy_with_spin_orbit_eV_per_atom": -1.516, "band_gap_with_spin_orbit_eV": 0.78, "least_direct_gap_with_spin_orbit_eV": 1.61, "dimensions_of_bonding": 3, "is_polar": false, "nearest_neighbours_Å": {"Li–Te": 3.05, "Pm–Te": 3.14, "Nd–Te": 3.16}, "neighbours": {"Li1": "6 Te (2 at 3.05 and 4 at 3.07 Å) [LiTe₆ octahedron]", "Li2": "6 Te (2 at 3.05 and 4 at 3.06 Å) [LiTe₆ octahedron]", "Nd": "6 Te at 3.16 Å [NdTe₆ octahedron]", "Pm": "6 Te at 3.14 Å [PmTe₆ octahedron]", "Te1": "3 Li (1 at 3.05 and 2 at 3.06 Å), 2 Pm at 3.14 Å and 1 Nd at 3.16 Å", "Te2": "3 Li (1 at 3.05, 1 at 3.06 and 1 at 3.07 Å), 2 Pm at 3.14 Å and 1 Nd at 3.16 Å"}, "lowest_mixture_of_other_formulas": [{"formula": "Pm2Te3", "space_group": "Pnma", "share_of_atoms": 0.417, "formation_energy_eV_per_atom": -1.732, "structure_is_by_analogy": true}, {"formula": "Li2Te", "space_group": "Fm-3m", "share_of_atoms": 0.375, "formation_energy_eV_per_atom": -1.178, "structure_is_from": "the Materials Project"}, {"formula": "Nd2Te3", "space_group": "Pnma", "share_of_atoms": 0.208, "formation_energy_eV_per_atom": -1.743, "structure_is_from": "the Materials Project"}], "energy_above_that_mixture_meV_per_atom": -2}, "notes_on_the_results": {"notes": ["Through its 6 Te, each Li shares edges with 6 Li, 2 Nd and 4 Pm, and corners with 2 Nd and 4 Pm. Through its 6 Te, Nd shares edges with 6 Li and 6 Pm, and corners with 6 Li. Through its 6 Te, Pm shares edges with 6 Li, 3 Nd and 3 Pm, and corners with 6 Li.", "No moments survive from a start with parallel spins.", "The band gap is indirect, from Γ to the zone-boundary point k = (0.5, 0.5, −0.5). The least direct gap lies at a point near k = (0.46, 0.52, −0.5). Here k is in the reciprocal axes of the conventional cell.", "In VASP's r²SCAN, the gap with spin–orbit coupling is 0.81 eV, against 1.05 eV without it. Its band edges weren't searched for again with spin–orbit coupling, so its gap with that may be too wide."], "on_the_method": {"known_error": "On compounds with a large volume per atom in our tests, it missed measured formation enthalpies by 0.06 eV per atom and volumes by 1.7% on average. Its competing phases and elements may have used any of our builds. Put on one zero, their energies agreed within 0.13 meV per atom in nine of ten, but about one magnetic run in fifty ended in another state."}}, "run_times": {"relaxation_and_ground_state": ["The learned potential PET-OMat, first guess at the structure, which DFT may not use (12 atoms): 10 s on 4 vCPUs (Intel Xeon).", "Our DFT code, r²SCAN+rVV10 single point (12 atoms, 3×3×3 k-mesh, spin-polarised): 19 s on 4 vCPUs (Intel Xeon).", "Our DFT code, r²SCAN+rVV10 single point (12 atoms, 5×5×5 k-mesh): 10 s on 16 vCPUs (Intel Xeon).", "Our DFT code, r²SCAN+rVV10 relaxation (12 atoms, 3×3×3 k-mesh, 5 steps): 5 s on 16 vCPUs (AMD EPYC).", "Our DFT code, r²SCAN+rVV10 single point with band energies, 2 runs (12 atoms, 3×3×3 k-mesh): 8 s (bands at 28 k-points) and 11 s (bands at 77 k-points) on 16 vCPUs (Intel Xeon).", "Our DFT code, r²SCAN+rVV10 single point with band energies, 3 runs (12 atoms, 3×3×3 k-mesh, bands at 17 k-points): 13 to 18 s each on 4 vCPUs (Intel Xeon), summing to 48 s."]}}